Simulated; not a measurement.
{"formula": "CsMnHP3O10", "space_group": "C2", "property": "relaxed structure and formation energy", "method": {"name": "r²SCAN+U (U = 1.7 eV on Mn)", "program": "dft", "known_error": "On oxides and halides with a U in our tests, it missed measured formation enthalpies by 0.03 eV per atom and volumes by 1% on average. Its competing phases and elements may have used any of our builds. Put on one zero, their energies agreed within 0.13 meV per atom in nine of ten, but about one magnetic run in fifty ended in another state."}, "notes": ["The hull is built from a list of measured and predicted phases of these elements, in the same method. Most of those were relaxed by a learned potential and then loosely by DFT, which in a few left the potential's cell as it was.", "The energies of the metals with a U, and of O₂, F₂ and Cl₂, each have a shift that is fitted to measured formation enthalpies.", "A label such as P1 counts that element's sites, in the structure's order.", "The formation energy is relative to bcc Cs, Mn's fitted energy, H₂ molecules, black P (measured enthalpies usually start from red P or else from white P, which lies higher) and O₂'s fitted energy.", "Our list of phases has no other structure of this formula, so none was compared.", "Its gap is called direct or indirect in the zone of the magnetic cell, which is twice as large as the crystal's primitive cell and folds its bands.", "In our tests on oxides, the gap in r²SCAN with a U missed measured ones by 0.5 eV on average, and was about as often too wide as too narrow.", "r²SCAN+U can choose the wrong magnetic order, or give one to a crystal that really has none."], "caution": "Some of these results are doubtful; see the notes after them.", "values": {"formation_energy_eV_per_atom": -2.33, "energy_above_hull_meV_per_atom": 0, "band_gap_eV": 1.21, "gap_is_direct": false, "least_direct_gap_eV": 1.54, "density_g_per_cm3": 3.13, "volume_Å3_per_atom": 14.66, "magnetic_order": "antiferromagnetic", "kind_of_order_is_decided_in_this_method": true, "net_moment_μB_per_formula_unit": 0.0, "dimensions_of_bonding": 3, "is_polar": true, "nearest_neighbours_Å": {"H–O": 1.2, "P–O": 1.49, "Mn–O": 1.92, "Cs–O": 3.13}, "neighbours": {"Cs": "12 O at 3.13 to 3.88 Å [4 more O at 4.12 to 4.14 Å]", "Mn": "6 O (2 at 1.92, 2 at 1.93 and 2 at 2.18 Å) [MnO₆ octahedron, uneven bonds, angles 84 to 94°]", "H": "2 O at 1.20 Å (176° apart)", "P1 and P2": "4 O at 1.49 to 1.61 Å", "O1": "1 H at 1.20 Å, 1 P at 1.52 Å and 1 Cs at 3.13 Å", "O2": "1 P at 1.49 Å, 1 Mn at 2.18 Å (P–O–Mn 134°) and 2 Cs at 3.25 and 3.88 Å", "O3": "2 P at 1.61 Å (129° apart) and 1 Cs at 3.75 Å", "O4 and O5": "1 P at 1.51 to 1.52 Å, 1 Mn at 1.92 to 1.93 Å (P–O–Mn 133 to 147°) and 1 Cs at 3.32 to 3.45 Å"}, "shortest_distances_of_other_pairs_Å": {"Cs–P": 3.75}, "lowest_mixture_of_other_formulas": [{"formula": "CsMn2P5O16", "space_group": "Pc", "share_of_atoms": 0.75, "formation_energy_eV_per_atom": -2.407, "structure_is_by_analogy": true}, {"formula": "CsH2PO4", "space_group": "P2_1", "share_of_atoms": 0.25, "formation_energy_eV_per_atom": -2.037, "structure_is_from": "the Materials Project"}], "energy_above_that_mixture_meV_per_atom": -16}, "measured": ["Measured at an unlisted temperature: a = 8.994 Å, b = 8.629 Å, c = 6.511 Å and β = 113.39° (Kristallografiya 40, 476, 1995; COD 1535749). The relaxed volume is 1.2% larger. In the measured cell, the relaxed fractional coordinates put every atom but H within 0.04 Å of its measured place, and every H within 0.18 Å. A measured place of H is often rough, above all where it was found with X-rays, which hardly see H and put it too near the atom that it is bonded to.", "Measured: volume 14.49 Å³/atom (diffraction)."], "structure": {"cell": {"a": 8.998, "b": 8.678, "c": 6.55, "beta": 113.43}, "sites": [["Cs", "2a", 0, 0, 0], ["Mn", "2b", 0, 0.6671, 0.5], ["H", "2b", 0, 0.2516, 0.5], ["P", "2a", 0, 0.5675, 0], ["P", "4c", 0.177, 0.3836, 0.3931], ["O", "4c", 0.0532, 0.2563, 0.359], ["O", "4c", 0.0653, 0.6553, 0.8584], ["O", "4c", 0.1414, 0.4526, 0.1493], ["O", "4c", 0.1492, 0.8314, 0.5204], ["O", "4c", 0.1634, 0.5139, 0.5408]], "relaxed_in": "r²SCAN+U (U = 1.7 eV on Mn)", "before_relaxation": {"source": "a measured one from the Crystallography Open Database", "space_group": "C2", "cell": {"a": 8.994, "b": 8.629, "c": 6.511, "beta": 113.39}, "sites": [["Cs", "2a", 0, 0, 0], ["Mn", "2b", 0, 0.6652, 0.5], ["H", "2b", 0, 0.23, 0.5], ["P", "2a", 0, 0.5663, 0], ["P", "4c", 0.1782, 0.3816, 0.3919], ["O", "4c", 0.0565, 0.2527, 0.3583], ["O", "4c", 0.0652, 0.6555, 0.8575], ["O", "4c", 0.1422, 0.453, 0.149], ["O", "4c", 0.1491, 0.8299, 0.5251], ["O", "4c", 0.1627, 0.5112, 0.5404]]}}, "notes_on_the_results": {"notes": ["DFT reaches this structure both by itself and after a learned potential has taken the relaxation's first steps. Its relaxation looked for no distortion of lower symmetry, except any that an order of spins or orbitals brings. A separate calculation of its harmonic phonons, in the same method, gave an imaginary mode. That may mean that the crystal would distort at 0 K, but in a metal or a magnet it can also be only an error of that calculation. These values are for the structure as given.", "Through its 6 O, Mn shares corners with 6 P. Through its 4 O, P1 shares corners with 2 Mn and 2 P (P–O–P 129°). Through its 4 O, P2 shares corners with 2 Mn and 1 P (P–O–P 129°). That count leaves out Cs.", "The relaxed crystal is itself among the listed phases, one from the Materials Project, and the Materials Project or the COD lists a sample in its space group.", "Occupations of the d shells' natural orbitals, out of 1 for each spin, with U = 1.7 eV on Mn: Mn, majority 1.00, 0.99 × 2, 0.98, 0.40 and minority 0.22, 0.13, 0.08, 0.06, 0.05.", "The electrons with a U may settle in several states, and this is the lowest that a search found in this cell."]}, "run_times": {"relaxation_and_ground_state": ["r²SCAN+U single point, 8 runs (16 atoms, spin-polarised): from 20 s (45 k-points, light settings) to 25 s (45 k-points) on 4 vCPUs (AMD EPYC), summing to 3.0 min.", "r²SCAN+U single point, 11 runs (spin-polarised): from 9 s (32 atoms, 16 k-points, light settings) to 24 s (32 atoms, 96 k-points) on 16 vCPUs (AMD EPYC), summing to 2.6 min.", "r²SCAN+U search for the lowest filling of the orbitals, 3 runs (spin-polarised, light settings): from 12 s (16 atoms, 12 k-points) to 42 s (32 atoms, 9 k-points) on 4 vCPUs (AMD EPYC), summing to 67 s.", "r²SCAN+U relaxation, 2 runs (16 atoms, spin-polarised): 15 s (36 k-points, 6 steps) and 20 s (45 k-points, 8 steps) on 16 vCPUs (AMD EPYC).", "r²SCAN+U single point with band energies, 2 runs (32 atoms, 96 k-points, spin-polarised): 36 s (bands at 22 k-points) and 63 s (bands at 51 k-points) on 16 vCPUs (AMD EPYC).", "Together these used 94 vCPU-minutes."]}}